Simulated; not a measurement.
{"subject": "Segregation of Bi to the coincidence interface of Mo(110) with N-terminated TiN(111)", "series": ["Guests at the coincidence interface of Mo(110) with N-terminated TiN(111), in which the guest changes", "Bi at the interfaces of Mo (bcc), in which the other material or the faces that meet changes"], "method": "Plane-wave PAW r²SCAN, at a cutoff of 510 eV, with no spin–orbit coupling, zero-point energy or entropy. The periodic cell has 174 sites and one guest for every 0.98 nm² of the interface, 7.7 Å from its images. Its size is fixed, and its second interface, whose atoms are held, is 12.5 Å away across the Mo. The learned potential PET-MAD proposed forms at the interface from 42 starts. r²SCAN relaxed 7 of those forms, mostly the likeliest to be lowest. The perfect crystal, in a cell of 128 sites, was searched likewise. The starts had the guest both on sites and in holes, and an atom that it replaces goes to the perfect crystal. A guest beside a vacancy wasn't tried, and a large one may lie lower there. Nor was it tried on the sites of the TiN or inside that, where it may lie lower. Relaxations ran to 0.015 eV/Å, looser than the program's default, on 4 k-points with a Gaussian smearing of 0.25 eV. Each energy is a single point on 27 k-points, at a smearing of 0.15 eV, with a search for lower electronic states, extrapolated to no smearing. In those the program solves a few k-points and interpolates to the rest, which isn't its default, and the search's trials take a coarser mesh. The other cells' meshes are about as dense. The other methods are such single points on r²SCAN's lowest structures, scaled to their own volume of Mo: PBEsol (480 eV, lengths × 0.9932) and RPBE (480 eV, lengths × 1.008). Neighbours are an element's atoms up to 1.25 times as far as its nearest. A segregation energy is a form's energy less that of the guest's lowest form in the perfect crystal, so a negative one means that the interface binds it. Whether the guest would dissolve or precipitate isn't tested.", "known_errors": "In our tests on 6 cases at interfaces, twice the area moved the lowest segregation energy by 0.04 eV on average (8% of the mean size, and at most 0.11 eV), and the change in the work of separation by 0.07 eV on average (8% of the mean size, and at most 0.18 eV). Harder searches on other potentials found a form over 0.05 eV lower, in the bulk or at the interface, in none of 20 random cases, and on the faces in 4 of 20. None of those tests had a compound wire or SiO2. ", "lab_check": "Too few measurements could be compared to pass or fail our segregation energies at interfaces. Against the only one, a loosely measured enthalpy at Al's interface with Al₂O₃, r²SCAN bound the guest too weakly, by 57% of the measured size.", "clean_interface": {"method": "r²SCAN", "surface_cells_of_wire_and_partner": [14, 13], "angle_between_their_shortest_lattice_vectors_deg": 0.8, "wire_strain_percent": 0, "partner_principal_strains_percent": [0.2, -2.7], "wire_thickness_A": 12.5, "partner_thickness_A": 8.9, "wire_atoms_in_a_full_layer": 14, "wire_atoms_added_at_the_interface": -1, "wires_outer_layers": [{"atoms": 13, "spacing_from_the_partners_first_layer_A": 1.27}], "pairs_across_the_interface": {"Mo-N": {"shortest_A": 2.07, "within_2.7_A": {"pairs_per_nm2": 39.7, "mean_A": 2.13}}, "Mo-Ti": {"shortest_A": 2.92, "within_3.77_A": {"pairs_per_nm2": 39.7, "mean_A": 3.05}}}, "work_of_parting_one_layer_within_the_wire_J_m2": 5.84, "found_by": "learned potentials' searches over translations and the number of the wire's atoms, with the lowest forms relaxed in r²SCAN. The orientation and termination were chosen, and the interface was kept sharp."}, "in_the_perfect_crystal": [{"form": "in place of Mo", "r²SCAN": {"site_without_the_guest": {"neighbours": "14 Mo at a mean 2.91 Å", "Voronoi_volume_A3": 15.6}, "guest_to_neighbours_A": {"Mo": [2.82, 2.82, 2.82, 2.82, 2.82, 2.82, 2.82, 2.82, 3.16, 3.16, 3.16, 3.16, 3.16, 3.16]}, "guest_Voronoi_volume_A3": 16.9, "largest_move_of_the_host_A": 0.09, "guest_Bader_charge_e": -0.39}}], "at_the_interface": [{"form": "in place of Mo, 3.0 Å from the plane", "such_places_per_nm2": 1.02, "r²SCAN": {"site_without_the_guest": {"neighbours": "13 Mo at a mean 2.92 Å", "Voronoi_volume_A3": 16.2}, "guest_to_neighbours_A": {"Mo": [2.75, 2.81, 2.83, 2.83, 2.84, 2.86, 2.88, 2.97, 3.17, 3.19, 3.19, 3.23, 3.26], "N": [3.75, 4.07, 4.14]}, "guest_Voronoi_volume_A3": 17.7, "largest_move_of_the_host_A": 0.16, "guest_Bader_charge_e": -0.4, "segregation_energy_eV": -0.61}}, {"form": "in place of Mo, 3.0 Å from the plane (the roomiest site)", "such_places_per_nm2": 1.02, "r²SCAN": {"site_without_the_guest": {"neighbours": "12 Mo at a mean 2.89 Å and 3 N at a mean 4.04 Å", "Voronoi_volume_A3": 16.3}, "guest_to_neighbours_A": {"Mo": [2.76, 2.82, 2.84, 2.84, 2.84, 2.85, 2.87, 2.91, 3.17, 3.2, 3.2, 3.25, 3.36], "N": [3.69, 4.17, 4.17]}, "guest_Voronoi_volume_A3": 17.7, "largest_move_of_the_host_A": 0.19, "guest_Bader_charge_e": -0.39, "segregation_energy_eV": -0.57}}, {"form": "in place of Mo, 3.0 Å from the plane", "such_places_per_nm2": 1.02, "r²SCAN": {"site_without_the_guest": {"neighbours": "13 Mo at a mean 2.91 Å", "Voronoi_volume_A3": 16.1}, "guest_to_neighbours_A": {"Mo": [2.76, 2.81, 2.83, 2.84, 2.84, 2.87, 2.89, 3.05, 3.1, 3.17, 3.2, 3.2, 3.25], "N": [3.8, 3.95, 4.14, 4.7]}, "guest_Voronoi_volume_A3": 17.8, "largest_move_of_the_host_A": 0.2, "guest_Bader_charge_e": -0.41, "segregation_energy_eV": -0.52}}, {"form": "in place of Mo, 3.0 Å from the plane", "such_places_per_nm2": 1.02, "r²SCAN": {"site_without_the_guest": {"neighbours": "13 Mo at a mean 2.92 Å and 3 N at a mean 4.09 Å", "Voronoi_volume_A3": 16.3}, "guest_to_neighbours_A": {"Mo": [2.79, 2.82, 2.84, 2.85, 2.85, 2.85, 2.85, 2.86, 3.15, 3.19, 3.22, 3.22, 3.34], "N": [3.64, 4.25, 4.31]}, "guest_Voronoi_volume_A3": 17.7, "largest_move_of_the_host_A": 0.15, "guest_Bader_charge_e": -0.39, "segregation_energy_eV": -0.51}}, {"form": "in place of Mo, 3.0 Å from the plane", "such_places_per_nm2": 1.02, "r²SCAN": {"site_without_the_guest": {"neighbours": "13 Mo at a mean 2.90 Å and 3 N at a mean 4.18 Å", "Voronoi_volume_A3": 16.2}, "guest_to_neighbours_A": {"Mo": [2.8, 2.81, 2.83, 2.83, 2.85, 2.85, 2.86, 2.88, 3.13, 3.16, 3.19, 3.21, 3.23], "N": [3.61, 4.34, 4.44]}, "guest_Voronoi_volume_A3": 17.6, "largest_move_of_the_host_A": 0.15, "guest_Bader_charge_e": -0.39, "segregation_energy_eV": -0.49}}, {"form": "in place of Mo, 3.0 Å from the plane", "such_places_per_nm2": 1.02, "r²SCAN": {"site_without_the_guest": {"neighbours": "13 Mo at a mean 2.90 Å", "Voronoi_volume_A3": 16.0}, "guest_to_neighbours_A": {"Mo": [2.77, 2.81, 2.83, 2.84, 2.85, 2.87, 2.88, 2.99, 3.15, 3.15, 3.19, 3.21, 3.21]}, "guest_Voronoi_volume_A3": 17.7, "largest_move_of_the_host_A": 0.2, "guest_Bader_charge_e": -0.41, "segregation_energy_eV": -0.45}}, {"form": "in place of Mo, 0.6 Å from the plane (the tightest site)", "such_places_per_nm2": 1.02, "r²SCAN": {"site_without_the_guest": {"neighbours": "3 N at a mean 2.13 Å and 10 Mo at a mean 2.96 Å", "Voronoi_volume_A3": 13.3}, "guest_off_that_site_A": 0.44, "guest_to_neighbours_A": {"N": [2.56, 2.56, 2.62], "Mo": [2.66, 2.66, 2.86, 2.93, 2.96, 3.01, 3.02, 3.05, 3.19, 3.21], "Ti": [3.41, 3.43, 3.45]}, "guest_Voronoi_volume_A3": 15.8, "largest_move_of_the_host_A": 0.3, "guest_Bader_charge_e": 0.16, "segregation_energy_eV": 1.87}}], "lowest_form": {"segregation_energy_eV": {"r²SCAN": -0.61, "PBEsol": -0.62, "RPBE": -0.6}, "agreement": "The methods agree on the sign. In r²SCAN, PBEsol and RPBE the interface binds the guest. They span 0.02 eV, or 3% of the largest."}, "structure": {"about": "The lowest form at the interface, relaxed in r²SCAN, in Å, from the guest outwards. The interface is normal to z.", "cell": [[7.276, 2.573, 0.0], [-1.819, 12.863, 0.0], [-0.276, -3.55, 21.373]], "atoms": "Bi 0.00 0.00 0.00; Mo -0.44 1.29 2.39; Mo -0.93 -1.29 -2.32; Mo 2.83 0.00 -0.07; Mo 0.95 -2.67 -0.05; Mo -2.84 0.03 -0.03; Mo 0.95 1.37 -2.33; Mo -0.88 2.74 -0.04; Mo 1.36 -1.34 2.28; Mo 1.83 -1.27 -2.26; Mo -1.85 -2.59 -0.04; Mo -1.79 1.35 -2.28; Mo -1.72 -1.40 2.35; Mo 1.87 2.67 -0.03; Mo 2.58 1.17 2.32; N 1.10 0.39 3.56; N -1.89 0.40 3.58; N -0.20 -2.18 3.52; Mo -3.38 1.18 2.30; Mo 3.63 -2.58 0.00; Mo -3.57 2.67 -0.06; Mo 0.01 -3.86 -2.26; Mo -0.01 0.05 -4.50; Mo 3.65 1.33 -2.29; Mo 0.03 3.91 -2.27; Mo 0.94 3.77 2.32; Mo -0.14 -3.93 2.26; N -0.53 2.99 3.61; Ti -0.36 -0.46 4.78; Mo -2.03 3.75 2.30; N 2.71 -2.22 3.54; Mo 0.92 -2.54 -4.46; Mo -2.70 -3.85 -2.27; Mo -0.91 -5.14 0.00; Mo 2.73 0.04 -4.48; N -3.20 -2.18 3.54; N 2.44 2.97 3.58; Mo 2.76 -3.85 -2.27; Mo -2.74 0.05 -4.50; Mo -2.71 3.90 -2.28; Mo 2.75 3.91 -2.28; Mo -0.90 2.62 -4.53; Mo 0.99 5.22 -0.03; Mo 2.75 -3.96 2.27; Ti 1.01 2.11 4.81; Mo -1.81 -2.54 -4.47; Ti 2.61 -0.47 4.78; Mo 1.85 -5.14 0.00; Mo -3.05 -3.93 2.28; Mo -1.75 5.21 -0.03; Mo 1.82 2.62 -4.51; Ti -1.94 2.09 4.84; N -3.47 2.93 3.60; Ti 1.19 -3.07 4.78; Ti -3.32 -0.45 4.81; Ti -1.72 -3.06 4.76; N 1.27 -4.81 3.56; N -0.42 1.23 6.00; N -1.63 -4.80 3.55; N 1.15 -1.35 5.96; Mo 3.65 -2.54 -4.43; Mo -3.60 2.61 -4.51; N -1.80 -1.35 5.96; N 2.52 1.23 5.98; N 0.89 5.50 3.60; Ti -0.53 4.65 4.87; Mo -0.88 -5.12 -4.46; Mo -0.90 -1.25 -6.69; Mo -0.88 6.46 -2.27; Mo 0.94 1.31 -6.73; Mo 0.95 5.18 -4.52; Mo 1.84 -1.23 -6.62; N -3.37 1.24 6.03; Mo -1.80 -6.41 -2.25; Mo 1.24 -6.54 2.29; Mo 1.85 -5.12 -4.47; Mo -1.77 5.18 -4.49; Mo 1.85 6.47 -2.27; Mo 2.33 6.31 2.29; Mo -1.64 -6.53 2.27; Mo -1.78 1.31 -6.76; Ti 2.40 4.66 4.85; N -0.25 -3.93 6.00; N 0.96 3.80 6.05; Ti 1.08 0.37 7.22; N 4.18 -4.82 3.58; N -1.98 3.80 6.06; Ti -0.21 -5.65 4.83; Ti -1.87 0.35 7.23; Ti -3.45 4.64 4.85; Ti -0.30 -2.22 7.22; Mo 0.02 -3.83 -6.64; N 2.68 -3.94 6.01; Mo 3.66 1.31 -6.71; N -3.19 -3.93 5.97; Mo 0.01 3.92 -6.80; Ti -0.49 2.92 7.27; Ti 2.71 -5.65 4.84; Ti 2.63 -2.23 7.24; Ti -3.14 -5.66 4.80; Mo -2.67 -7.68 -0.01; Mo -2.72 -3.82 -6.66; Mo 2.75 -3.84 -6.66; Ti 2.46 2.92 7.25; N -0.20 -7.38 3.59; Ti -3.24 -2.21 7.22; Mo -2.71 3.92 -6.77; Mo 2.76 3.90 -6.81; N -0.37 -0.49 8.42; Ti -3.42 2.92 7.31; N 1.02 2.07 8.48; Ti 1.22 -4.80 7.28; N 2.57 -0.49 8.41; Ti -1.72 -4.79 7.25; N 1.26 -6.51 6.05; N -1.93 2.07 8.52; Mo -0.04 -0.06 -9.01; N -1.67 -6.51 6.03; N 1.17 -3.06 8.45; N -3.32 -0.50 8.45; N 2.36 6.37 6.06; N -1.77 -3.06 8.42; Mo 1.01 -2.43 -8.76; Ti 0.91 5.50 7.33; Mo -0.91 2.56 -8.89; Mo 2.77 7.74 -4.49; Mo 2.78 -0.05 -8.98; Mo -0.87 6.48 -6.75; Mo -2.81 -0.11 -9.02; Mo -1.67 -2.64 -8.94; Mo 1.76 2.55 -8.95; Mo 1.84 6.50 -6.75; Ti 4.16 -4.79 7.31; Ti -0.42 1.19 9.68; N -0.53 4.64 8.58; Ti 1.11 -1.31 9.62; Mo 3.64 -2.54 -8.85; Ti -1.80 -1.34 9.65; Mo -3.58 2.56 -8.91; Mo -3.62 6.46 -6.67; N 2.41 4.64 8.54; Ti 2.53 1.20 9.67; N -0.23 -5.64 8.54; Mo -0.98 -5.20 -8.83; Ti -3.36 1.18 9.72; Ti -0.31 -3.87 9.64; Ti -0.19 -7.36 7.34; Ti 0.97 3.77 9.74; N 1.38 -1.05 -10.35; N -1.48 -1.08 -10.39; Mo 1.07 5.30 -9.07; N -0.03 1.42 -10.50; N 2.69 -5.65 8.57; Mo -1.65 5.27 -9.09; N -3.17 -5.64 8.49; Ti -1.98 3.81 9.81; Ti 2.62 -3.89 9.68; N -0.04 -3.72 -10.20; Ti -3.23 -3.87 9.61; N 2.92 1.49 -10.40; N -2.99 1.34 -10.56; N 4.25 -1.05 -10.31; N -1.61 3.80 -10.52; N 1.32 3.85 -10.56; N 3.15 -3.94 -10.33; Ti -1.71 -6.47 9.73; Ti 1.22 -6.50 9.84; N -1.64 -8.22 8.58; Mo -0.09 7.92 -9.06; N -0.21 6.34 -10.42; Mo 2.80 7.85 -9.05; N 2.68 6.31 -10.40; Ti 4.18 -6.49 9.79; N -3.07 6.31 -10.37"}, "run_times": ["relaxations with the learned potential PET-MAD, which propose the guest's sites, 2 runs (128 to 174 atoms): 125 to 171 s each on 16 vCPUs (AMD EPYC, Intel Xeon).", "r²SCAN relaxation, 13 runs (128 to 174 atoms): 151 to 1,153 s each on 8 vCPUs (AMD EPYC, AMD EPYC 9755, Intel Xeon).", "r²SCAN single point, with a search for lower electronic states, in the DFT code (128 atoms): 35 s on one H200.", "r²SCAN single point, with a search for lower electronic states, in the DFT code, 9 runs (128 to 174 atoms): 393 to 1,597 s each on 16 vCPUs (AMD EPYC, Intel Xeon, Intel Xeon 6975P-C).", "PBEsol stresses of the perfect crystal, for its lattice, in the DFT code (1 atoms): 5 s on 16 vCPUs (AMD EPYC).", "PBEsol single point, with a search for lower electronic states, in the DFT code, 2 runs (128 atoms): 269 to 675 s each on 16 vCPUs (AMD EPYC, Intel Xeon).", "RPBE stresses of the perfect crystal, for its lattice, in the DFT code (1 atoms): 4 s on 16 vCPUs (AMD EPYC).", "RPBE single point, with a search for lower electronic states, in the DFT code, 2 runs (128 atoms): 164 to 579 s each on 16 vCPUs (AMD EPYC, Intel Xeon).", "PBEsol single point, with a search for lower electronic states, in the DFT code (174 atoms): 31 s on one H100.", "PBEsol single point, with a search for lower electronic states, in the DFT code (174 atoms): 30 s on one H200.", "RPBE single point, with a search for lower electronic states, in the DFT code (174 atoms): 25 s on one H100.", "RPBE single point, with a search for lower electronic states, in the DFT code (174 atoms): 40 s on one H200."]}